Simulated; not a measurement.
{"formula": "MgTaB4", "space_group": "Immm", "property": "orbital make-up of the electronic states", "method": {"name": "r²SCAN, with Löwdin's projections of the states", "program": "our DFT code", "known_error": "In our tests on 61 crystals, our DFT code and VASP agreed within 0.05 eV on a centre and 1 point on a share nine times in ten, but another choice of orbitals often changes a share by 10 to 60% of itself, and typically moves a centre by 0.1 eV, or by 0.3 for an early metal's d and 0.7 for a metal's p."}, "notes": ["Our DFT code projects the states on free atoms' orbitals, made orthogonal by Löwdin's method, and our own script averages over energy, so counts and shares are approximate.", "A shell's centre is the mean energy of the middle 80% of its filled states, over all its element's atoms, and its marks are the means around their 10% and 90% points. Its count includes its share of the bonds, so a formally empty shell has one too.", "Energies are from the Fermi level, and states are counted down to −17 eV. A shell may have gaps between its marks, so its centre is a mean and needn't be a level. Weight in a distant band can pull a mark far out, and the centre too.", "Densities of states are of both spins, and are converged to about 5%, except beside narrow peaks and in dips. Those at the Fermi level are averaged over about 0.1 eV, so beside a steep edge they take in its tail.", "The rest of the states lies in shells that aren't named, such as most elements' outer s, or in no orbital, as between the atoms. Most metals' empty p shells aren't projected on, so their neighbours' counts and shares take in part of that weight.", "These states are calculated without spin–orbit coupling, which would split Ta 5d."], "structure": {"cell": {"a": 3.052, "b": 5.306, "c": 6.788}, "sites": [["Mg", "2a", 0, 0, 0], ["Ta", "2c", 0.5, 0.5, 0], ["B", "8l", 0, 0.3346, 0.2511]], "relaxed_in": "r²SCAN", "starting_structure": "a calculated one from the Open Quantum Materials Database"}, "values": {"filled_shells": {"Ta 5d": {"electrons_per_atom": 3.9, "centre_eV": -3.83, "lower_mark_eV": -9.2, "upper_mark_eV": -0.7}, "B 2p": {"electrons_per_atom": 2.7, "centre_eV": -4.95, "lower_mark_eV": -9.9, "upper_mark_eV": -1.7}}, "states_at_the_fermi_level_per_eV_per_atom": 0.17, "mean_states_per_eV_per_atom_in_ranges_from_the_fermi_level": {"−1.5 to 0 eV": 0.19, "−0.3 to 0 eV": 0.17, "0 to 0.3 eV": 0.16, "0 to 1.5 eV": 0.16}, "shares_at_the_fermi_level_percent": {"Ta 5d": 53, "B 2p": 39, "the rest": 8}, "states_at_the_fermi_level_per_eV_per_atom_of_its_element": {"Ta 5d": 0.55, "B 2p": 0.099}}, "ground_state": {"method": "r²SCAN", "program": "our DFT code", "energy_above_hull_meV_per_atom": 37, "magnetic_order": "none"}, "notes_on_the_results": {"notes": ["Within 1.5 eV of the Fermi level the density of states, per eV and atom and averaged over about 0.1 eV, is highest (0.25) at the lower end of that range. Within 1.5 eV of the Fermi level it is lowest (0.13) at +0.75 eV."]}, "run_times": {"this_property": ["Our DFT code, r²SCAN single point with density of states (6 atoms, 13×13×13 k-mesh, 25×25×25 k-mesh for the density of states): 15 s on 16 vCPUs (AMD EPYC)."]}}